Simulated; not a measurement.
{"property": "how strain changes a hop's barrier", "host": "zinc-blende BAs", "formula": "BAs", "defect": "an interstitial Ar", "symbol": "Ar_i", "method": "Plane-wave PAW DFT, in a supercell of 256 sites with one k-point away from Γ, Gaussian smearing of 0.01 eV and no symmetry, at 0 K and without vibrations, dispersion or spin–orbit coupling. The starts are the lowest form and the highest saddle of the lowest path for long-range travel that a search with elastic bands had found in r²SCAN, without strain and with an older build. r²SCAN relaxed the atoms to 0.005 eV/Å without strain, and to 0.01 at each strain of the series. The saddle, to twice those forces, came from a minimum-mode search that tested its curvature and order once but not its ends, and was mostly followed by relaxations across that mode and our own Newton steps along it. HSE06 and PBEsol each moved the atoms again, without strain. Each method has its own lattice and elastic constants, and its cutoff's middle is 450 eV in r²SCAN, 390 eV in HSE06 and 390 eV in PBEsol. Each relaxed cell was searched for lower electronic states. A strained one starts from the unstrained structure and magnetic order, so another form may come lower under strain. Dipoles come from the stress less the perfect supercell's, averaged over the defect's own symmetry.", "known_error": "This kind missed its check against measurements. The main methods missed five measured migration volumes, all small, by 93% of their mean size on average. Only one was in a host with a gap, germanium, where r²SCAN has the right sign but over twice the size. No saddle's anisotropy was checked. A migration volume can depend on the supercell's size, mostly in oxides and Ge. In r²SCAN a larger supercell changed 13 of 77 migration volumes by over 10% and 0.5 Å³, with a median of 19% among those. Ten of them were among the 32 in oxides, and two among the five in Ge.", "definitions": "Strain and stress are positive in tension. The conventional cell's a lies along x and its b in the plane of x and y, and tensors are listed as xx, yy, zz, yz, xz and xy. The elastic dipole is minus the formation energy's slope in the strain, with the atoms' chemical potentials fixed. The relaxation volume is that energy's slope in the pressure, where 1 Å³ is 6.24 meV/GPa. It's the crystal's change of volume at a fixed number of sites. An atom's listed neighbours are only its nearest, and may leave out bonds that are over about a tenth longer. The barrier is the saddle's energy over the lowest form's, which needn't lie beside it, and leaves out the defect's formation. The migration dipole is the saddle's less the mean over the lowest form's orientations, and a positive migration volume means that pressure raises the barrier. Under biaxial strain the crystal is a film on the named plane with a free face, and under uniaxial stress a bar along the named direction with free sides, both by linear elasticity. Slopes are for the printed orientation under each equivalent plane or direction. The series takes at each sign the one that lowers the energy most, as if the defect could turn, and does so for the form and the saddle separately, so it gives the easiest copy of this hop, which needn't be enough for long-range travel. The barrier's slopes hold only while a strain splits the lowest form's orientations by less than kT.", "notes": ["This charge needn't be the stable one at a given Fermi level."], "host_crystal": {"space_group": "F-43m", "a_b_c_Å": {"r²SCAN": [4.785, 4.785, 4.785], "HSE06": [4.771, 4.771, 4.771], "PBEsol": [4.768, 4.768, 4.768]}, "volume_per_atom_Å3": {"r²SCAN": 13.69, "HSE06": 13.58, "PBEsol": 13.55}, "bulk_modulus_GPa": {"r²SCAN": 140, "HSE06": 146, "PBEsol": 140}, "elastic_constants_in_r²SCAN_GPa": {"C11": 289, "C12": 66, "C44": 157}, "band_gap_eV": {"r²SCAN": 1.38, "HSE06": 1.82, "PBEsol": 1.08}, "gap_under_pressure_meV_per_GPa": {"r²SCAN": -7.0, "HSE06": -6.7, "PBEsol": -7.1}}, "lowest_form": {"charge": 0, "net_spin_μB": 0, "structure_in_r²SCAN": {"point_group_within_0.04_Å": "m", "in_words": "One Ar lies between the sites, with 1 B at 1.83 Å and 1 As at 2.38 Å. One As lies between the sites, with 3 B at 2.06 to 2.10 Å and 1 Ar at 2.38 Å. One B has 1 Ar at 1.83 Å and 3 As at 2.03 to 2.05 Å, and lies 0.81 Å from a site of B, which in the perfect crystal has 4 neighbours at a mean 2.07 Å. A site of As, which in the perfect crystal has 4 neighbours at a mean 2.07 Å, is empty, with 3 B at 2.21 to 2.23 Å and 1 B at 2.88 Å from its middle.", "nearest_atoms_Å": ["As 1.08 -1.22 -1.08", "B -1.30 1.23 1.30", "Ar -0.13 0.44 0.13", "As -2.16 -0.41 2.16", "As -2.24 2.13 -0.28", "As 0.28 2.13 2.24", "B -0.81 -1.78 -1.67", "B 1.67 -1.78 0.81", "B 1.71 0.69 -1.71"]}, "Bader_charges_and_volumes_in_r²SCAN": "Ar -0.16 e and 16.1 Å³; As -0.15 e and 15.9 Å³; B +0.31 e and 8.0 Å³; the perfect host's As -0.21 e and 18.7 Å³; the perfect host's B +0.21 e and 8.7 Å³", "elastic_dipole_eV": {"r²SCAN": [22.8, 24.7, 22.8, 13.9, -12.2, -13.9], "HSE06": [22.7, 24.8, 22.7, 13.8, -11.7, -13.8], "PBEsol": [21.2, 23.4, 21.2, 12.4, -10.4, -12.4]}, "relaxation_volume_Å3": {"r²SCAN": 26.7, "HSE06": 25.8, "PBEsol": 25.0}}, "saddle": {"charge": 0, "net_spin_μB": 0, "structure_in_r²SCAN": {"point_group_within_0.04_Å": "m", "in_words": "One Ar lies between the sites, with 1 B at 2.07 Å and 3 B at 2.31 to 2.41 Å. One B has 3 As at 1.99 to 2.13 Å and 1 Ar at 2.07 Å, and lies 0.59 Å from a site of B, which in the perfect crystal has 4 neighbours at a mean 2.07 Å. The host's other largest moves are As by 0.44 Å.", "nearest_atoms_Å": ["B 0.70 -0.70 -0.28", "Ar -0.70 0.70 0.28", "As 1.59 -1.59 -1.81", "As -0.81 -1.80 0.75", "As 1.80 0.81 0.75", "B -2.17 2.17 -0.74", "B 0.42 2.09 1.90", "B -2.09 -0.42 1.90", "As -0.97 0.97 -2.18"]}, "Bader_charges_and_volumes_in_r²SCAN": "Ar -0.21 e and 13.2 Å³; B +0.22 e and 9.4 Å³", "elastic_dipole_eV": {"r²SCAN": [26.2, 26.2, 30.7, -8.4, 8.4, -5.6], "HSE06": [26.0, 26.0, 30.7, -8.5, 8.5, -5.5], "PBEsol": [24.5, 24.5, 28.4, -7.7, 7.7, -5.0]}, "relaxation_volume_Å3": {"r²SCAN": 31.6, "HSE06": 30.3, "PBEsol": 29.4}}, "hop": {"largest_moves_between_its_ends": "Ar by (0.5, -0.9, -1.9) Å and As by (-0.7, 0.8, -0.6) Å", "barrier_eV": {"r²SCAN": 1.82, "HSE06": 1.83, "PBEsol": 1.77}, "migration_dipole_eV": {"r²SCAN": [2.8, 2.8, 7.3, -8.4, 8.4, -5.6], "HSE06": [2.5, 2.5, 7.2, -8.5, 8.5, -5.5], "PBEsol": [2.5, 2.5, 6.5, -7.7, 7.7, -5.0]}, "migration_volume_Å3": {"r²SCAN": 4.9, "HSE06": 4.5, "PBEsol": 4.4}, "slopes_of_the_barrier": {"meV_per_%_of_biaxial_strain": {"(0 0 1)": {"r²SCAN": -22, "HSE06": -16, "PBEsol": -17}, "(0 1 0), (1 0 0)": {"r²SCAN": -88, "HSE06": -86, "PBEsol": -77}}, "meV_per_%_of_strain_under_uniaxial_stress": {"[1 1 0]": {"r²SCAN": 47, "HSE06": 48, "PBEsol": 42}, "[1 -1 0]": {"r²SCAN": -68, "HSE06": -63, "PBEsol": -59}, "[1 0 -1], [0 1 1]": {"r²SCAN": 42, "HSE06": 45, "PBEsol": 40}, "[0 1 -1], [1 0 1]": {"r²SCAN": -128, "HSE06": -129, "PBEsol": -116}}}, "classical_rates_with_an_assumed_prefactor_of_1e13_per_s": {"at_400_°C": {"log10_of_hops_per_s": {"r²SCAN": -0.6, "HSE06": -0.7, "PBEsol": -0.2}, "factor_at_1_GPa_of_pressure": {"r²SCAN": 0.59, "HSE06": 0.62, "PBEsol": 0.62}, "range_of_the_methods_in_decades": 0.5}}}, "agreement_of_the_methods": "Each of the defect's volumes and slopes has 3 methods. Of the 9 that aren't close to zero, they agree on every sign, and their range is a median 10% of the largest size.", "series_in_r²SCAN": {"hydrostatic_pressure": {"volume_change_%": [-1.5, 0.0, 1.5], "pressure_GPa": [2.18, 0.0, -2.04], "lowest_form": {"change_in_formation_energy_meV": [355, 0, -347], "mean_distance_from_Ar_to_its_1_nearest_B_Å": [1.828, 1.834, 1.84]}, "saddle": {"change_in_formation_energy_meV": [420, 0, -410], "mean_distance_from_Ar_to_its_2_nearest_B_Å": [2.173, 2.188, 2.204]}, "barrier_eV": [1.888, 1.822, 1.759]}, "biaxial_strain_on_(0 0 1)_unless_another_is_named": {"strain_%": [-2.0, -1.0, 0.0, 1.0, 2.0], "stress_GPa": [-7.02, -3.38, 0.0, 3.12, 6.01], "volume_change_per_unit_strain": 1.54, "lowest_form": {"plane": ["(0 1 0)", "(0 1 0)", null, "(0 0 1)", "(0 0 1)"], "change_in_formation_energy_meV": [680, 341, 0, -370, -738], "mean_distance_from_Ar_to_its_1_nearest_B_Å": [1.822, 1.828, 1.834, 1.841, 1.847]}, "saddle": {"plane": ["(0 0 1)", "(0 0 1)", null, "(0 1 0)", "(0 1 0)"], "change_in_formation_energy_meV": [784, 387, 0, -445, -881], "mean_distance_from_Ar_to_its_2_nearest_B_Å": [2.154, 2.17, 2.188, 2.203, 2.22]}, "barrier_eV": [1.925, 1.869, 1.822, 1.747, 1.679]}, "uniaxial_stress_along_[1 1 0]_unless_another_is_named": {"strain_%": [-1.0, 0.0, 1.0], "stress_GPa": [-3.29, 0.0, 3.1], "volume_change_per_unit_strain": 0.76, "lowest_form": {"direction": ["[1 1 0]", null, "[1 -1 0]"], "change_in_formation_energy_meV": [34, 0, -324], "mean_distance_from_Ar_to_its_1_nearest_B_Å": [1.832, 1.834, 1.838]}, "saddle": {"direction": ["[1 1 0]", null, "[0 1 -1]"], "change_in_formation_energy_meV": [128, 0, -313], "mean_distance_from_Ar_to_its_2_nearest_B_Å": [2.19, 2.188, 2.201]}, "barrier_eV": [1.917, 1.822, 1.834]}}, "run_times": ["r²SCAN relaxation and search for lower states of the perfect supercell, in the DFT code (256 atoms): 276 s on 16 vCPUs (AMD EPYC).", "r²SCAN relaxation and search for lower states, in the DFT code (257 atoms): 403 s on 16 vCPUs (AMD EPYC 9755).", "r²SCAN relaxations and searches for lower states under strain of the perfect supercell, in the DFT code, 6 runs (256 atoms): 374 to 2,230 s each on 16 vCPUs (AMD EPYC, Intel Xeon).", "r²SCAN relaxations and searches for lower states under strain, in the DFT code (257 atoms): 2,922 s on 16 vCPUs (AMD EPYC 9755).", "r²SCAN saddle search and search for lower states, in the DFT code (257 atoms): 2,153 s on 16 vCPUs (Intel Xeon 6975P-C).", "r²SCAN saddle searches and searches for lower states under strain, in the DFT code (257 atoms): 5,219 s on 16 vCPUs (AMD EPYC 9755).", "HSE06 relaxation and search for lower states of the perfect supercell, in the DFT code (256 atoms): 41 s on one H200.", "HSE06 relaxation and search for lower states, in the DFT code (257 atoms): 47 s on one H100.", "HSE06 saddle search and search for lower states, in the DFT code (257 atoms): 48 s on one H100.", "PBEsol relaxation and search for lower states of the perfect supercell, in the DFT code (256 atoms): 328 s on 16 vCPUs (AMD EPYC 9755).", "PBEsol relaxation and search for lower states, in the DFT code (257 atoms): 276 s on 16 vCPUs (AMD EPYC 9755).", "PBEsol saddle search and search for lower states, in the DFT code (257 atoms): 253 s on 16 vCPUs (Intel Xeon 6975P-C)."]}